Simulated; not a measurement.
{"formula": "Rb3SmDy2Se6", "space_group": "C2/m", "property": "effective masses", "method": {"name": "r²SCAN+rVV10 without spin–orbit coupling or phonons, as the bare bands' conductivity masses, averaged over each edge's carriers at 300 K", "program": "Our DFT code and BoltzTraP2 26.3.1", "known_error": "We have no test with 4f electrons in the core, and in our tests against HSE06 with spin–orbit coupling, r²SCAN's mean masses were 8% off for the electrons of 12 semiconductors and 13% off for the holes of nine, which were mostly too light."}, "notes": ["A carrier's mass is the harmonic mean over directions.", "The distance to the next band is the least at one k-point, among the states within 0.1 eV of the edge.", "Real 4f levels, which are left out, can lie within the gap, and then take the place of a band edge.", "Spin–orbit coupling splits a degenerate valence top, and can make the holes' density-of-states mass lighter.", "Coordinates of k are in the reciprocal axes of the conventional cell.", "The remaining notes are on the crystal's structure and ground state.", "Sm and Dy are calculated as trivalent, with their 4f electrons held in the core, so those moments and levels are left out. Their PAW files are pslibrary's, regenerated with an added f projector that was set by agreement with VASP.", "Sm's empty 4f level may really lie below the conduction band, and narrow the gap.", "The gap in r²SCAN+rVV10 is usually too narrow, unless a real 4f level lies inside it."], "values": {"electron_mass_mₑ": 0.52, "electron_masses_by_direction_mₑ": {"along b": 0.46, "along a": 0.46, "normal to the ab plane": 0.69}, "electron_density_of_states_mass_mₑ": 1.3, "effective_density_of_conduction_states_at_300_K_per_cm3": 3.8e+19, "conduction_bottom_at": "zone-boundary point k = (0, 1, 0)", "distance_to_the_next_conduction_band_eV": 0.35, "hole_mass_mₑ": 0.72, "hole_masses_by_direction_mₑ": {"along a": 0.52, "along b": 0.52, "normal to the ab plane": 3.4}, "hole_density_of_states_mass_mₑ": 1.4, "effective_density_of_valence_states_at_300_K_per_cm3": 4.3e+19, "valence_top_at": "Γ", "distance_to_the_next_valence_band_eV": 0.0}, "structure": {"cell": {"a": 7.305, "b": 12.651, "c": 8.266, "beta": 107.14}, "sites": [["Rb", "2a", 0, 0, 0], ["Rb", "4g", 0, 0.3346, 0], ["Sm", "2d", 0, 0.5, 0.5], ["Dy", "4h", 0, 0.1668, 0.5], ["Se", "4i", 0.2276, 0, 0.6982], ["Se", "8j", 0.2355, 0.3308, 0.6987]], "relaxed_in": "r²SCAN+rVV10", "starting_structure": "a calculated one from the Alexandria database"}, "ground_state": {"method": "r²SCAN+rVV10", "program": "our DFT code", "energy_above_hull_meV_per_atom": 1, "magnetic_order_without_4f_moments": "none"}, "notes_on_the_results": {"notes": ["Two bands meet at the valence top, to within 5 meV."]}, "run_times": {"this_property": ["Our DFT code, r²SCAN+rVV10 single point with band energies, 6 runs (12 atoms, 24 k-points): from 13 s (bands at 55 k-points) to 56 s (bands at 320 k-points) on 16 vCPUs (Intel Xeon), summing to 3.6 min.", "BoltzTraP2, band interpolation and Boltzmann transport (12 atoms, 6 bands, 683 irreducible k-points): 30 s on 4 vCPUs (AMD EPYC).", "Together these used 59 vCPU-minutes."]}}